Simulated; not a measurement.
{"formula": "NiB", "space_group": "Cmcm", "property": "Seebeck coefficient against doping and temperature", "of": {"carriers": "holes"}, "method": {"name": "Boltzmann equation at a constant relaxation time, on r²SCAN's bands with spin–orbit coupling", "program": "The DFT code and BoltzTraP2 26.3.1", "known_error": "In our tests on six undoped semimetals at 300 K, it had the wrong sign in four, and missed the measured coefficients by 9 to 177 μV/K. In later tests with the DFT code on ScAs and WSi₂, whose bands overlap by over 1 eV, it had the right signs, and missed their small coefficients by up to 7 μV/K. Our only test on a doped crystal whose bands overlap by over 0.1 eV in r²SCAN was Cu₃SbSe₄, which is really a semiconductor, and there it missed measured coefficients by up to 340 μV/K."}, "notes": ["Each mass is that of one parabolic band with as many holes and the same conductivity or Seebeck coefficient. Those are of the holes alone, and count the undoped crystal's own among them.", "The values without an axis are for grains of all orientations side by side.", "While one sign of carrier conducts, the coefficient depends on how the relaxation time changes with energy, and not on its length. The second set of values has scattering in proportion to the density of states, which in doped crystals missed measurements by more, nearly always falling short, and sometimes had the wrong sign. Among undoped semimetals it had the measured sign in CoSi, NbP, NbAs, TaAs and ScAs, but on r²SCAN's bands not in Fe₂VAl.", "Doping only moves the Fermi level in the static crystal's bands, which is crude at 10²¹ per cm³. Phonon drag and polarons are left out, and whether the crystal can be so doped or so heated isn't calculated."], "caution": "Some of these results are doubtful; see the notes after them.", "values": {"seebeck_coefficient_microvolt_per_K": null}, "structure": {"cell": {"a": 2.917, "b": 7.308, "c": 2.964}, "sites": [["Ni", "4c", 0, 0.1467, 0.25], ["B", "4c", 0, 0.432, 0.25]], "relaxed_in": "r²SCAN", "starting_structure": "a measured one from the Crystallography Open Database"}, "ground_state": {"method": "r²SCAN", "program": "dft", "energy_above_hull_meV_per_atom": 2, "magnetic_order": "none"}, "notes_on_the_results": {"notes": ["The interpolation misses further points by about 17 meV and puts a band edge 66 meV beyond every calculated level, which is more than our check allows. So the figures are only a guide, and aren't counted as this crystal's values.", "The undoped crystal's own electrons and holes change the coefficient by 10 μV/K or more up to 10²¹ per cm³ at 300 K, up to 10²¹ at 600 K and up to 10²¹ at 900 K, and the second set's often at heavier doping and lower temperature too. Those values hang on the overlap, and on giving electrons and holes the same relaxation time. r²SCAN can close a real gap.", "The bands have an overlap of 2.12 eV, against an overlap of 2.13 eV without spin–orbit coupling. A narrow gap or an overlap can change much with the method, and these results with it.", "Within 0.3 eV of their top, the valence bands have maxima at a point near k = (0.28, 0.01, 0.5) (2 valleys) and at a point near k = (0.28, 0.01, 0.3) (4 valleys, 0.17 eV lower). Here k is in the reciprocal axes of the conventional cell. Valleys with a barrier of under 15 meV between them count as one.", "BoltzTraP2 interpolated the bands from 751 k-points that symmetry leaves distinct, and misses further points in and around the overlap by about 17 meV.", "If the real crystal has a gap, even HSE06 may leave it too narrow or closed, since the structure was relaxed without one, which can move the bonds that set it.", "The undoped values hang on the overlap, and the coefficient above all on the assumption that electrons and holes have the same relaxation time.", "The highest power factor is sought among the dopings of 10¹⁷ to 10²¹ per cm³ that give the coefficient the carriers' own sign, and leave the Fermi level within 0.5 eV of the overlap. At 600 and 900 K it is still rising at one of those limits. At 300, 600 and 900 K its coefficient is under 100 μV/K in size, so the carriers' own conduction of heat would leave a poor thermoelectric."]}, "run_times": {"this_property": ["r²SCAN+SOC single point with band energies, 3 runs (4 atoms, 1,512 k-points): from 9 s (bands at 216 k-points) to 11 s (bands at 269 k-points) on 16 vCPUs (AMD EPYC), summing to 30 s.", "BoltzTraP2, band interpolation and Boltzmann transport (4 atoms, 8 bands, 751 irreducible k-points): 30 s on 4 vCPUs (Intel Xeon).", "BoltzTraP2, band interpolation and search for valleys (4 atoms, 8 bands, 751 irreducible k-points): 16 s on 4 vCPUs (Intel Xeon).", "Together these used 11 vCPU-minutes."]}}